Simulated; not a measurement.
{"formula": "SrCaAu4", "space_group": "P6/mmm", "property": "Mössbauer parameters", "of": {"nucleus": "197Au"}, "method": {"name": "r²SCAN", "program": "dft", "known_error": "Those of linear gold(I) were 11 to 38% too small, and those of square-planar gold(III) up to 1.9 mm/s off, most of all where the measured one is near zero."}, "notes": ["Spin–orbit coupling is left out, which can move the gradients at and beside Au. In our tests it moved some heavy elements' by next to nothing, and Bi's in Bi₂Se₃ by over half.", "The line was fitted to shifts from −1.47 to +2.45 mm/s, so one outside that range may be further off."], "caution": "The crystal's structure or ground state is in some doubt; see the notes after the results.", "values": {"sites": {"Au": {"isomer_shift_mm_per_s": null, "quadrupole_splitting_mm_per_s": 2.58, "Vzz_1e21_V_per_m2": 24.3, "asymmetry": 0, "Vzz_axis": "along c"}}}, "structure": {"cell": {"a": 4.724, "c": 7.453}, "sites": [["Sr", "1a", 0, 0, 0], ["Ca", "1b", 0, 0, 0.5], ["Au", "4h", "1/3", "2/3", 0.2738]], "relaxed_in": "r²SCAN", "starting_structure": "a guess, made by putting other elements into another crystal's structure, and relaxing or resizing it with learned potentials"}, "ground_state": {"method": "r²SCAN", "program": "dft", "energy_above_hull_meV_per_atom": 5, "magnetic_order": "none"}, "notes_on_the_results": {"notes": ["The parameters are for atoms at rest. Velocities are for the γ ray of 77.3 keV. The splitting has the sign of eQVzz, for the ground level's tabulated quadrupole moment Q of +547 mb (Stone, IAEA, INDC(NDS)-0833, 2021).", "At Au the isomer shift comes out as +4.70 mm/s.", "By Löwdin's projections in the DFT code, Au's d orbitals hold 9.75 electrons, and dxy + dx²−y² − (dxz + dyz)/2 − dz² is −0.03, with z along the axis of Vzz. These counts move charge from anions to cations, so they compare only between sites with like neighbours, and to about 0.03 electron. A positive imbalance makes Vzz more positive, but uneven p orbitals, which aren't counted, often outweigh it.", "The isomer shift is against a source in Pt, from the density at the nucleus by a straight line that is fitted to the measured shifts of 12 sites. It misses those by nearly a fifth of their range, so the shift isn't given as a value.", "The remaining notes are on the crystal's structure and ground state.", "Learned potentials relaxed some other structures of this formula and put them higher, and DFT didn't calculate them, so one may still be lower."]}, "run_times": {"this_property": ["r²SCAN single point with electric field gradients (6 atoms, 3,179 k-points): 54 s on 4 vCPUs (Intel Xeon).", "r²SCAN single point with electric field gradients on a coarser k-mesh as a check (6 atoms, 1,764 k-points): 46 s on 4 vCPUs (Intel Xeon).", "r²SCAN single point (6 atoms, 847 k-points): 13 s on 4 vCPUs (AMD EPYC).", "Together these used 7.5 vCPU-minutes."]}}